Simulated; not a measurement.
{"formula": "K2Mg2Se2S", "space_group": "C2/m", "property": "effective masses", "method": {"name": "r²SCAN+rVV10 without spin–orbit coupling or phonons, as the bare bands' conductivity masses, averaged over each edge's carriers at 300 K", "program": "The DFT code and BoltzTraP2 26.3.1", "known_error": "In our tests against HSE06 with spin–orbit coupling, r²SCAN's mean masses were 8% off for the electrons of 12 semiconductors and 13% off for the holes of nine, which were mostly too light."}, "notes": ["A carrier's mass is the harmonic mean over directions.", "The distance to the next band is the least at one k-point, among the states within 0.1 eV of the edge.", "Coordinates of k are in the reciprocal axes of the conventional cell.", "The remaining notes are on the crystal's structure and ground state.", "The gap in r²SCAN+rVV10 is typically 20 to 30% too narrow, by our tests."], "structure": {"cell": {"a": 13.795, "b": 4.214, "c": 7.836, "beta": 122.32}, "sites": [["K", "4i", 0.4356, 0, 0.6634], ["Mg", "4i", 0.1891, 0, 0.0728], ["Se", "4i", 0.1901, 0, 0.7381], ["S", "2a", 0, 0, 0]], "relaxed_in": "r²SCAN+rVV10", "starting_structure": "a calculated one from the Alexandria database"}, "values": {"electron_mass_mₑ": 0.29, "electron_masses_by_direction_mₑ": {"at 27° from the normal to the ab plane": 0.32, "across that direction": 0.28}, "electron_density_of_states_mass_mₑ": 0.28, "effective_density_of_conduction_states_at_300_K_per_cm3": 3.8e+18, "conduction_bottom_at": "Γ", "distance_to_the_next_conduction_band_eV": 1.35, "hole_mass_mₑ": 2.0, "hole_masses_by_direction_mₑ": {"along b": 0.78, "at 6° from the normal to the bc plane": 7.0, "at 6° from c": 16}, "hole_density_of_states_mass_mₑ": 3.4, "effective_density_of_valence_states_at_300_K_per_cm3": 1.6e+20, "valence_top_at": "zone-boundary point k = (1, 0, −0.5)", "distance_to_the_next_valence_band_eV": 0.15}, "ground_state": {"method": "r²SCAN+rVV10", "program": "dft", "energy_above_hull_meV_per_atom": 20, "magnetic_order": "none"}, "run_times": {"this_property": ["r²SCAN+rVV10 single point with band energies (7 atoms, 48 k-points, bands at 82 k-points): 22 s on 4 vCPUs (Intel Xeon).", "r²SCAN+rVV10 single point with band energies, 4 runs (7 atoms, 48 k-points): from 4 s to 17 s (both of those: bands at 320 k-points) on 16 vCPUs, summing to 40 s.", "BoltzTraP2, band interpolation and Boltzmann transport (7 atoms, 4 bands, 596 irreducible k-points): 5 s on 4 vCPUs (Intel Xeon).", "Together these used 12 vCPU-minutes."]}}